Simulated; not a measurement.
{"formula": "YGa", "space_group": "Cmcm", "property": "electric field gradients and quadrupole couplings", "method": {"name": "r²SCAN", "program": "dft", "known_error": "In our tests on 74 crystals, none a known magnet or with a U, 83 quadrupole couplings lay typically 10% from the measured ones, but small ones can be far off, and in four salts with nearly degenerate d orbitals Fe's Mössbauer splittings were mostly 1.6 to 3 times too large."}, "notes": ["The gradients are for atoms at rest. Vzz is the tensor's principal value of largest size. A coupling is the size of eQVzz/h, for the isotope's tabulated quadrupole moment Q (Stone, IAEA, INDC(NDS)-0833, 2021).", "The gradients are those of the magnetic state, whose order, uneven filling of the orbitals or slight distortion can give a site a gradient or an asymmetry that the structure's symmetry forbids. Where it makes a site's atoms differ, the largest is given. An NQR line leaves out the hyperfine field of that order, which would split it."], "caution": "Some of these results are doubtful; see the notes after them.", "structure": {"cell": {"a": 4.32, "b": 10.872, "c": 4.07}, "sites": [["Y", "4c", 0, 0.1394, 0.25], ["Ga", "4c", 0, 0.4261, 0.25]], "relaxed_in": "r²SCAN", "starting_structure": "a measured one from the Crystallography Open Database"}, "values": {"sites": {"Y": {"Vzz_1e21_V_per_m2": 1.8, "asymmetry": 0.31}, "Ga": {"Vzz_1e21_V_per_m2": 3.04, "asymmetry": 1.0, "isotope": "69Ga", "quadrupole_coupling_size_MHz": 12.6, "highest_NQR_line_MHz": 7.25}}}, "ground_state": {"method": "r²SCAN", "program": "dft", "energy_above_hull_meV_per_atom": 0, "magnetic_order": "ferromagnetic"}, "notes_on_the_results": {"notes": ["By Löwdin's projections, Ga's p orbital along the axis of Vzz holds 0.75 electrons, and the two across it 0.92 each on average. These counts move charge from anions to cations, so they compare only between sites with like neighbours, and to about 0.03 electron. So small an imbalance says little about the gradient.", "At Y, a coarser mesh of k-points may change the gradient by up to a quarter, or by 0.04 × 10²¹ V/m² where it is small.", "Where the asymmetry is near 1, Vzz's sign and axis say little.", "The remaining notes are on the crystal's structure and ground state.", "DFT often gives a metal weak moments that the real one lacks, so this one's may not be real."]}, "run_times": {"this_property": ["r²SCAN single point with electric field gradients, 2 runs (4 atoms, spin-polarised): 20 s (4,000 k-points) and 49 s (10,880 k-points) on 16 vCPUs (AMD EPYC).", "r²SCAN single point (4 atoms, 2,160 k-points, spin-polarised): 18 s on 16 vCPUs (AMD EPYC).", "Together these used 23 vCPU-minutes."]}}